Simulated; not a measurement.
{"formula": "Ba7AuSb2O2", "space_group": "I4/mmm", "property": "relaxed structure and formation energy", "method": {"name": "r²SCAN+rVV10", "program": "dft"}, "notes": ["A learned potential took the relaxation's first steps, and DFT finished it. No distortion of lower symmetry was looked for, except any that an order of spins or orbitals brings, so the crystal may be unstable against one.", "The values with spin–orbit coupling rest on a further run, with no atom moved and the spins started along c. All the others leave it out.", "The hull is built from a list of measured and predicted phases of these elements, in the same method. Most of those were relaxed by a learned potential and then loosely by DFT, which in a few left the potential's cell as it was.", "In our tests the cohesive energies of 22 transition metals missed by 0.4 eV per atom on average, and a compound carries its elements' errors in proportion.", "A label such as Ba1 counts that element's sites, in the structure's order.", "The formation energy is relative to bcc Ba, fcc Au, rhombohedral Sb and O₂ molecules.", "Our list of phases has no other structure of this formula, so none was compared.", "r²SCAN+rVV10 can give a metal moments that are too large, or that the real one lacks, and can choose the wrong order."], "caution": "Some of these results are doubtful; see the notes after them.", "values": {"formation_energy_eV_per_atom": -1.612, "energy_above_hull_meV_per_atom": 49, "cohesive_energy_eV_per_atom": 4.17, "band_gap_eV": 0.0, "states_at_fermi_level_per_eV_per_atom": 0.1, "unenhanced_sommerfeld_coefficient_mJ_per_K2_per_mol_of_atoms": 0.24, "density_g_per_cm3": 5.91, "volume_Å3_per_atom": 33.56, "magnetic_order": "antiferromagnetic", "kind_of_order_is_decided_in_this_method": true, "net_moment_μB_per_formula_unit": 0.0, "formation_energy_with_spin_orbit_eV_per_atom": -1.615, "band_gap_with_spin_orbit_eV": 0.0, "states_at_fermi_level_with_spin_orbit_per_eV_per_atom": 0.1, "dimensions_of_bonding": 3, "is_polar": false, "nearest_neighbours_Å": {"Ba–O": 2.65, "Ba–Sb": 3.51, "Ba–Au": 3.75}, "neighbours": {"Ba1": "2 O at 2.75 Å (180° apart) and 4 Au at 3.75 Å", "Ba2": "1 O at 2.97 Å and 5 Sb (1 at 3.51 and 4 at 3.79 Å)", "Ba3": "2 O at 2.65 Å (177° apart), 2 Sb at 3.60 Å, 6 Ba (4 at 3.75 and 2 at 3.77 Å) and 2 Au at 3.77 Å", "Au": "12 Ba (4 at 3.75 and 8 at 3.77 Å) [cuboctahedron]", "Sb": "9 Ba (1 at 3.51, 4 at 3.60 and 4 at 3.79 Å)", "O": "6 Ba (4 at 2.65, 1 at 2.75 and 1 at 2.97 Å) [OBa₆ octahedron, uneven bonds]"}, "lowest_mixture_of_other_formulas": [{"formula": "Ba4Sb2O", "space_group": "I4mm", "share_of_atoms": 0.583, "formation_energy_eV_per_atom": -1.814, "structure_is_by_analogy": true}, {"formula": "BaO", "space_group": "Fm-3m", "share_of_atoms": 0.167, "formation_energy_eV_per_atom": -2.831, "structure_is_from": "the Materials Project"}, {"formula": "Ba3Au2", "space_group": "R-3", "share_of_atoms": 0.139, "formation_energy_eV_per_atom": -0.629, "structure_is_from": "the Materials Project"}, {"formula": "Ba3Au", "space_group": "P6_322", "share_of_atoms": 0.111, "formation_energy_eV_per_atom": -0.397, "structure_is_from": "our own calculations"}], "energy_above_that_mixture_meV_per_atom": 49}, "structure": {"cell": {"a": 5.297, "c": 28.706}, "sites": [["Ba", "2a", 0, 0, 0], ["Ba", "4e", 0, 0, 0.1995], ["Ba", "8g", 0, 0.5, 0.0932], ["Au", "2b", 0, 0, 0.5], ["Sb", "4e", 0, 0, 0.3217], ["O", "4e", 0, 0, 0.0959]], "relaxed_in": "r²SCAN+rVV10", "before_relaxation": {"source": "a calculated one from the Alexandria database", "space_group": "I4/mmm", "cell": {"a": 5.356, "c": 29.689}, "sites": [["Ba", "2a", 0, 0, 0], ["Ba", "4e", 0, 0, 0.2023], ["Ba", "8g", 0, 0.5, 0.0964], ["Au", "2b", 0, 0, 0.5], ["Sb", "4e", 0, 0, 0.3207], ["O", "4e", 0, 0, 0.0942]]}}, "notes_on_the_results": {"notes": ["The states at the Fermi level are averaged over about 0.1 eV. Its bands overlap so little that this average may be what gives it most of them, so they and the Sommerfeld coefficient are only rough.", "It has no gap, as the valence and conduction bands overlap, by at least 0.07 eV.", "With spin–orbit coupling it has no gap, as the valence and conduction bands overlap by at least 0.04 eV. Without it there is none, as they overlap by at least 0.07 eV. The two overlaps come from different k-points, so a change in them needn't all be the coupling's.", "Its bands, in r²SCAN+rVV10, touch or overlap only slightly, and that functional can close a real gap."], "on_the_method": {"known_error": "On compounds with a large volume per atom in our tests, it missed measured formation enthalpies by 0.06 eV per atom and volumes by 1.7% on average. Its competing phases and elements may have used any of our builds. Put on one zero, their energies agreed within 0.13 meV per atom in nine of ten, but about one magnetic run in fifty ended in another state."}}, "run_times": {"relaxation_and_ground_state": ["The learned potential PET-MAD, first guess at the structure, which DFT may not use (12 atoms): 10 s on 4 vCPUs (AMD EPYC).", "r²SCAN+rVV10 single point, 2 runs (12 atoms): 13 s (100 k-points, light settings) and 14 s (25 k-points, spin-polarised) on 4 vCPUs (AMD EPYC).", "r²SCAN+rVV10 single point, 9 runs (spin-polarised): from 8 s (12 atoms, 128 k-points, light settings) to 67 s (24 atoms, 144 k-points) on 16 vCPUs (AMD EPYC), summing to 3.7 min.", "r²SCAN+rVV10 relaxation, 2 runs (spin-polarised): 16 s (12 atoms, 100 k-points, 5 steps) and 63 s (24 atoms, 60 k-points, 6 steps) on 16 vCPUs (AMD EPYC).", "r²SCAN+rVV10 single point with band energies, 2 runs (24 atoms, 144 k-points, spin-polarised): 71 s (bands at 10 k-points) and 2.9 min (bands at 96 k-points) on 16 vCPUs (AMD EPYC).", "r²SCAN+rVV10 single point with density of states (24 atoms, 36 k-points, 288-point k-mesh for the density of states, spin-polarised): 85 s on 16 vCPUs (AMD EPYC).", "r²SCAN+rVV10+SOC single point with density of states (24 atoms, 36 k-points, 288-point k-mesh for the density of states): 3.7 min on 16 vCPUs (AMD EPYC).", "r²SCAN+rVV10+SOC single point with band energies (24 atoms, 36 k-points, bands at 7 k-points): 1.8 min on 16 vCPUs (AMD EPYC).", "Together these used 4.3 vCPU-hours."]}}